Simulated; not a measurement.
{"formula": "ScZnGa", "space_group": "P6_3/mmc", "property": "plasma frequency and Fermi velocity", "method": {"name": "r²SCAN", "program": "The DFT code and BoltzTraP2 26.3.1", "known_error": "In our tests on 28 metals, its plasma frequencies missed the measured ones by 13% in the median and were mostly too high, most of all in the magnets Fe and FeSn, at 1.7 and 2.6 times the measured."}, "notes": ["BoltzTraP2 interpolated the bands from 416 irreducible k-points. The sums over the Fermi surface are at 300 K, without spin–orbit coupling. The plasma frequency is Drude's, unscreened. All electrons are taken to have one mean free path λ, which isn't calculated. Correlations that make electrons heavier are left out."], "caution": "The crystal's structure or ground state is in some doubt; see the notes after the results.", "values": {"plasma_frequency_eV": 4.27, "rms_fermi_velocity_1e5_m_per_s": 4.25, "resistivity_times_mean_free_path_1e-16_ohm_m2": 13.4, "lowest_plasma_frequency_eV": 3.81, "highest_plasma_frequency_eV": 4.49, "resistivity_times_mean_free_path_along_best_axis_1e-16_ohm_m2": 12.8, "resistivity_times_mean_free_path_along_worst_axis_1e-16_ohm_m2": 14.6}, "structure": {"cell": {"a": 4.273, "c": 6.563}, "sites": [["Sc", "2a", 0, 0, 0], ["Zn", "2c", "1/3", "2/3", 0.25], ["Ga", "2d", "1/3", "2/3", 0.75]], "relaxed_in": "r²SCAN", "starting_structure": "a calculated one from the Alexandria database"}, "ground_state": {"method": "r²SCAN", "program": "dft", "energy_above_hull_meV_per_atom": 41, "magnetic_order": "none"}, "notes_on_the_results": {"notes": ["The plasma frequency is 4.49 eV in the ab plane and 3.81 along c, with a root mean square of 4.27. On their own k-mesh, these sums have 0.67 states per eV and atom at the Fermi level.", "The resistivity times λ is 12.8 × 10⁻¹⁶ Ω m² in the ab plane and 14.6 along c, with a harmonic mean of 13.4.", "The remaining notes are on the crystal's structure and ground state.", "The crystal lies 41 meV per atom above another structure of this formula, one from our own calculations in space group P6_3mc."]}, "run_times": {"this_property": ["r²SCAN single point with band energies, 4 runs (6 atoms, 486 k-points): from 10 s (bands at 64 k-points) to 22 s (bands at 320 k-points) on 4 vCPUs (AMD EPYC), summing to 66 s.", "r²SCAN single point with band energies (6 atoms, 486 k-points, bands at 416 k-points): 7 s on 16 vCPUs (AMD EPYC).", "BoltzTraP2, band interpolation and Boltzmann transport, 3 runs (6 atoms): from 6 s (5 bands, 64 irreducible k-points) to 11 s (6 bands, 416 irreducible k-points) on 4 vCPUs (AMD EPYC), summing to 27 s.", "Together these used 8.1 vCPU-minutes."]}}